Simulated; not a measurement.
{"formula": "TiAs2O7", "space_group": "C2/c", "property": "large polarons", "method": {"name": "r²SCAN, by Fröhlich's model and Feynman's solution of it, from the band masses, the Born charges and the vibrations at Γ", "program": "dft", "known_error": "In our tests on six simple semiconductors and halides, the electrons' coupling lay within 20% of the value that follows from measurements in five (listed by Devreese, arXiv:cond-mat/0004497) and was half of it in CuCl (whose measured phonon we took from memory), and holes, edges of d or f bands and compounds of Pb, Bi or Po weren't tested."}, "notes": ["Spin–orbit coupling is left out. Where the edge is made of the p, d or f levels of As, it can change a mass severalfold, and the other values change with the mass.", "Masses are in electron masses, at the polar phonons' energy from each band edge, and α is the Fröhlich coupling. The model leaves out short-range forces, which can trap a carrier whatever its α.", "Here k is in the reciprocal vectors of the cell that is given.", "The remaining notes are on the crystal's structure and ground state.", "In a wide-gap oxide of Ti, V, Nb, Ta, Mo or W, the gap in r²SCAN is typically 0 to 15% below the measured edge of absorption, by our tests."], "caution": "Some of these results are doubtful; see the notes after them.", "structure": {"cell": {"a": 6.903, "b": 7.973, "c": 9.459, "beta": 103.96}, "sites": [["Ti", "4a", 0, 0, 0], ["As", "8f", 0.1945, 0.3664, 0.1988], ["O", "4e", 0, 0.4716, 0.25], ["O", "8f", 0.1059, 0.1817, 0.13], ["O", "8f", 0.1296, 0.1607, 0.6466], ["O", "8f", 0.2408, 0.0086, 0.9228]], "relaxed_in": "r²SCAN", "starting_structure": "a measured one from the Crystallography Open Database"}, "values": {"electron_frohlich_coupling": 3.21, "electron_polaron_binding_meV": 262, "electron_polaron_mass_m_e": 3.0, "hole_frohlich_coupling": 5.84, "hole_polaron_binding_meV": null, "hole_polaron_mass_m_e": null, "mean_longitudinal_polar_phonon_meV": 78}, "ground_state": {"method": "r²SCAN", "program": "dft", "energy_above_hull_meV_per_atom": 0, "magnetic_order": "none"}, "notes_on_the_results": {"notes": ["ε∞ is 4.00 and ε₀ is 17.1, and 1/ε∞ − 1/ε₀, as a mean over directions, is 0.191. The longitudinal polar modes that screen most lie between 42 and 124 meV.", "Electrons, at the zone-boundary point k = (0, 1, 0): the conductivity mass is 1.4, and α uses ⟨√m⟩² = 1.5. Summed over the polar modes, α is 3.21, and with a mean phonon of 78 meV the length √(ħ/2mω) is 5.7 Å. The polaron is bound by 262 meV, and its mass is 3.0. So heavy a carrier, with so short a length, may really be a small polaron, which this model doesn't describe. Another valley at the zone-boundary point k = (0.5, 0.5, 0), 0.06 eV further from the gap, is left out.", "Holes, at a point near k = (0.1, 0, 0.29): the conductivity mass is 3.3, and α uses ⟨√m⟩² = 5.1. Summed over the polar modes, α is 5.84, and with a mean phonon of 79 meV the length √(ħ/2mω) is 3.1 Å. The polaron is bound by 511 meV, and its mass is 57. With the band's anisotropy, the coupling is taken to add to the polaron's mass as α = 7.24 would in a round band. By direction and band, the masses run from about 1.9 to 19 or more, so one mass stands for them only roughly. The polaron's binding and mass count as no value, since so strongly coupled a carrier may well trap itself and hop, which a large polaron's model doesn't describe."]}, "run_times": {"this_property": ["r²SCAN DFPT Γ-point phonons, permittivity and Born charges with their ground state (20 atoms, 45 k-points, 45-point k-mesh for the density and further k-points of its own for the field's response): 58 s on 16 vCPUs (AMD EPYC).", "r²SCAN single point with band energies, 2 runs (20 atoms, 45 k-points): 8 s (bands at 105 k-points) and 16 s (bands at 197 k-points) on 16 vCPUs (AMD EPYC).", "r²SCAN single point with band energies, 3 runs (20 atoms, 45 k-points): from 8 s (bands at 1 k-point) to 11 s (bands at 8 k-points) on 4 vCPUs (AMD EPYC), summing to 29 s.", "Together these used 24 vCPU-minutes."]}}